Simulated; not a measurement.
{"formula": "RbPuO(PO4)", "space_group": "C2/c", "property": "refractive index and optical absorption", "method": {"name": "r²SCAN by independent particles, moved to HSE06's gap, without excitons, local fields, phonons or spin–orbit coupling", "program": "dft", "known_error": "We have no test on magnets, and in our tests on 54 other crystals with direct gaps over 1.2 eV, it missed the refractive index measured below the gap by 3% on average."}, "notes": ["Spin–orbit coupling, which is left out, splits a partly filled f shell, and may change the gap and this spectrum markedly.", "The onsets share the error of HSE06's gap. We have no test on such magnets, and in our tests on four magnetic dioxides of actinides HSE06 missed the measured gap by 0.3 eV on average.", "The remaining notes are on the crystal's structure and ground state.", "A partly filled 5f shell has several states in r²SCAN, and a calculation can end in one that is up to 0.1 eV per atom above the lowest, with another gap and another ranking of the magnetic orders.", "r²SCAN puts the filled 5f levels of plutonium too high and the empty ones too low, so the real gap may be much wider than r²SCAN's, as it was by 1.5 to 2 eV in our tests of three dioxides.", "With spin–orbit coupling a gap in r²SCAN is usually too narrow, so it needn't be nearer the real one than the gap without.", "r²SCAN can choose the wrong magnetic order, or give one to a crystal that really has none."], "caution": "Some of these results are doubtful; see the notes after them.", "values": {"refractive_index_at_long_wavelengths": 1.83, "electronic_permittivity": 3.34, "refractive_index_at_589_nm": 1.9, "refractive_index_at_589_nm_by_polarisation": {"perpendicular to the bc plane": 1.71, "along b": 1.77, "along c": 2.18}, "birefringence_at_long_wavelengths": 0.345, "birefringence_at_589_nm": 0.466, "abbe_number": null, "onset_of_direct_absorption_at_1_per_μm_eV": 3.09, "onset_above_band_gap_eV": 0.42, "onset_of_direct_absorption_at_10_per_μm_eV": 3.19, "direct_absorption_at_589_nm_per_μm": 0, "efficiency_of_an_ideal_solar_cell_0.5_μm_thick_by_direct_absorption_percent": 3.5}, "structure": {"cell": {"a": 7.323, "b": 9.769, "c": 7.886, "beta": 115.72}, "sites": [["Rb", "4e", 0, 0.3393, 0.25], ["Pu", "4a", 0, 0, 0], ["P", "4e", 0, 0.6899, 0.25], ["O", "4e", 0, 0.0647, 0.25], ["O", "8f", 0.0763, 0.218, 0.6333], ["O", "8f", 0.174, 0.4034, 0.8824]], "relaxed_in": "r²SCAN", "starting_structure": "a calculated one from the Alexandria database"}, "ground_state": {"method": "r²SCAN", "program": "dft", "energy_above_hull_meV_per_atom": 67, "magnetic_order": "ferromagnetic", "kind_of_order_is_decided_in_this_method": false}, "notes_on_the_results": {"notes": ["Every transition is moved up by 1.77 eV, which makes the least direct gap 2.71 eV, as in HSE06. The band gap in HSE06 is 2.67 eV, and without phonons nothing is absorbed between the two.", "The transition across r²SCAN's least direct gap, at Γ, is forbidden or nearly so: its Kane energy 2|p|²/m is under 0.01 eV. No transition at that point up to 3.0 eV higher has a mean Kane energy of 1 eV.", "Direct absorption that is under 1 per μm, but can still matter in a thick piece, begins at the least direct gap of 2.71 eV.", "Some polarisation reaches 1 per μm at 3.07 eV, and at 3.48 eV all of them do, a spread of 0.41 eV. The first polarisation lies along c and the last perpendicular to the bc plane, 90° apart.", "Up to 10 eV, the mean ε₂, smoothed by 0.1 eV, has peaks of 2.5 at 3.3 eV, 1.4 at 3.9 eV, 0.65 at 5.0 eV and 2.4 at 7.4 eV.", "The mean index rises by 0.0791 from 656 to 486 nm, for an Abbe number of 11.4, which doesn't count, since the crystal absorbs at or near those wavelengths.", "Sunlight (AM1.5G) offers 4.3 mA/cm² above the band gap of 2.67 eV, of which a film 500 nm thick on a mirror, with no reflection at its front, absorbs 1.6. With only the radiative loss of a perfect absorber with that gap, a film's efficiency would be 3.5%. That is as uncertain as the absorption near the edge.", "The shift exceeds the gap that it corrects, so the strength of the absorption near the edge is uncertain. Where that absorption is strong, the index is uncertain too, even at long wavelengths. In a magnet one shift for all transitions is crude, and those within an ion's own shell, which colour many such crystals, are missing. Local fields, which are strong in a molecule or a molecular ion, would lower the index most along its bonds, and can halve the birefringence. With Pu, spin–orbit coupling could lower the edge by anything from almost nothing to about 1.2 eV, and no value from this spectrum is corrected for that. If p, d or f levels of Pu form a band edge, spin–orbit coupling mixes them, which can brighten a weak or forbidden transition, though not one that parity forbids, and can shrink the spread between polarisations. r²SCAN misplaces the f levels of Pu, so the transitions from or to them are unreliable.", "The remaining notes are on the crystal's structure and ground state.", "The ground state's moments on plutonium are the spins alone, without the orbital moments that spin–orbit coupling brings. The real moments on plutonium, and their order, may be quite different, or they may vanish.", "The magnetic order is undecided, since the lowest states are too close to rank with confidence."]}, "run_times": {"this_property": ["HSE06 single point with band energies, 2 runs (16 atoms, 30 k-points, bands at 5 k-points, spin-polarised): 2.6 to 2.9 min each on 16 vCPUs (AMD EPYC).", "PBEsol+U single point, 2 runs (16 atoms, 12 k-points, spin-polarised): 6 to 8 s each on 4 vCPUs (AMD EPYC).", "PBEsol+U search for the lowest filling of the orbitals (16 atoms, 12 k-points, spin-polarised, light settings): 20 s on 4 vCPUs (AMD EPYC).", "r²SCAN single point with independent-particle optics, 2 runs (16 atoms, 180 k-points, spin-polarised): 71 s (1 k-point for the optics, 46 empty bands) and 23 min (77 empty bands, k·p interpolation between the k-points) on 16 vCPUs (Intel Xeon).", "Together these used 7.9 vCPU-hours."]}}